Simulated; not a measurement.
{"formula": "Sr5Ca5Sb6", "space_group": "Amm2", "property": "magnetic moments under pressure", "method": {"name": "r²SCAN+rVV10, from cells of slightly less and more volume with the shape and atoms relaxed, at 0 K", "program": "dft", "known_error": "In our tests of r²SCAN on three strongly magnetic metals, the net moment's fall with pressure was within 12% of the measured one in two of them, but three times too small in YFe₂, and in 29 crystals whose d ln m/d ln V was 1 or more, another meta-GGA found no magnetic order in half, and typically differed by a factor of two in the rest."}, "notes": ["The values leave out spin–orbit coupling."], "caution": "The crystal's structure or ground state is in some doubt; see the notes after the results.", "structure": {"cell": {"a": 7.062, "b": 16.064, "c": 9.339}, "sites": [["Sr", "2a", 0, 0, 0], ["Sr", "4d", 0, 0.1254, 0.3807], ["Sr", "4e", 0.5, 0.1265, 0.1276], ["Ca", "2b", 0.5, 0, 0.5119], ["Ca", "8f", 0.2499, 0.1662, 0.7526], ["Sb", "2a", 0, 0, 0.6479], ["Sb", "2b", 0.5, 0, 0.8572], ["Sb", "4d", 0, 0.1968, 0.0579], ["Sb", "4e", 0.5, 0.1919, 0.4528]], "relaxed_in": "r²SCAN+rVV10", "starting_structure": "a calculated one from the Alexandria database"}, "values": {"log_moment_slope_with_log_volume": -0.08, "hydrostatic_bulk_modulus_GPa": 35.9}, "ground_state": {"method": "r²SCAN+rVV10", "program": "dft", "energy_above_hull_meV_per_atom": 17, "magnetic_order": "ferromagnetic", "kind_of_order_is_decided_in_this_method": false}, "notes_on_the_results": {"notes": ["With 2% less and more volume (steps of 0.02 in ln V), and the shape and atoms relaxed, in the same magnetic order, the pressure changes by +0.75 and −0.69 GPa, which is a bulk modulus of 35.9 GPa. Each 1% of volume changes a by 0.51%, b by 0.25% and c by 0.24%.", "The integral of the spin density's size, which is 0.13 μB per atom, changes by +0.14% when squeezed and by −0.17% when stretched, so d ln m/d ln V is −0.08. The net moment changes by +0.005 and −0.006 μB per formula unit.", "The remaining notes are on the crystal's structure and ground state.", "The magnetic order is undecided, since a rougher run with opposed spins, which are slight within the atomic spheres, ended near or below parallel spins and wasn't followed up. DFT often gives a metal weak moments that the real one lacks, so this one's may not be real.", "The ground state's bands, in r²SCAN+rVV10, touch or overlap only slightly, and that functional can close a real gap."]}, "run_times": {"this_property": ["r²SCAN+rVV10 relaxation in a fixed cell, 6 runs (16 atoms, 189 k-points, spin-polarised): from 86 s (1 step) to 4.3 min (4 steps) on 16 vCPUs (Intel Xeon), summing to 17 min."]}}